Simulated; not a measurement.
{"formula": "Tl2NpF6", "space_group": "Cmcm", "property": "band gap", "method": {"name": "HSE06, without phonons or spin–orbit coupling", "program": "dft", "known_error": "We have no test on such magnets, and in our tests on four magnetic dioxides of actinides HSE06 missed the measured gap by 0.3 eV on average."}, "notes": ["Spin–orbit coupling, which is left out, splits a partly filled f shell, and may change this gap markedly.", "Coordinates of k are in the reciprocal axes of the conventional cell.", "The remaining notes are on the crystal's structure and ground state.", "A partly filled 5f shell has several states in r²SCAN, and a calculation can end in one that is up to 0.1 eV per atom above the lowest, with another gap and another ranking of the magnetic orders.", "The ground state's moments on neptunium are the spins alone, without the orbital moments that spin–orbit coupling brings. The real moments on neptunium, and their order, may be quite different, or they may vanish.", "r²SCAN puts the filled 5f levels of neptunium too high and the empty ones too low, so the real gap may be much wider than r²SCAN's, as it was by 1.5 to 2 eV in our tests of three dioxides.", "r²SCAN can choose the wrong magnetic order, or give one to a crystal that really has none."], "structure": {"cell": {"a": 6.99, "b": 11.861, "c": 7.558}, "sites": [["Tl", "8f", 0, 0.1591, 0.0019], ["Np", "4c", 0, 0.4563, 0.25], ["F", "8f", 0, 0.3957, 0.5447], ["F", "8g", 0.1892, 0.301, 0.25], ["F", "8g", 0.2061, 0.0167, 0.25]], "relaxed_in": "r²SCAN", "starting_structure": "a calculated one from the Materials Project"}, "values": {"band_gap_eV": 3.79, "gap_type": "indirect, but nearly direct", "valence_top_at": "Γ", "conduction_bottom_at": "zone-boundary point k = (0.5, 0.5, 0)", "least_direct_gap_eV": 3.8, "least_direct_gap_at": "Γ", "band_gap_with_spin_orbit_eV": null}, "ground_state": {"method": "r²SCAN", "program": "dft", "energy_above_hull_meV_per_atom": 0, "band_gap_eV": 1.59, "band_gap_with_spin_orbit_eV": 1.35, "magnetic_order": "antiferromagnetic"}, "notes_on_the_results": {"notes": ["HSE06 with spin–orbit coupling isn't set up here for magnets. The change that the coupling makes in r²SCAN would leave a gap of 3.55 eV, but what it does to this partly filled shell there needn't hold in HSE06."]}, "run_times": {"this_property": ["HSE06 single point with band energies, 2 runs (18 atoms, 3×3×3 k-mesh, bands at 5 k-points, spin-polarised): 2.9 to 3.9 min each on 16 vCPUs.", "PBEsol+U single point, 2 runs (18 atoms, 12 k-points, spin-polarised): 10 to 40 s each on 4 vCPUs.", "PBEsol+U search for the lowest filling of the orbitals (18 atoms, 12 k-points, spin-polarised, light settings): 39 s on 4 vCPUs (AMD EPYC 9R45).", "Together these used 1.9 vCPU-hours."]}}